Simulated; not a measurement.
{"formula": "Ca5Au2Cd", "space_group": "I4/mcm", "property": "orbital make-up of the electronic states", "method": {"name": "r²SCAN, with Löwdin's projections of the states", "program": "our DFT code", "known_error": "In our tests on 61 crystals, our DFT code and VASP agreed within 0.05 eV on a centre and 1 point on a share nine times in ten, but another choice of orbitals often changes a share by 10 to 60% of itself, and typically moves a centre by 0.1 eV, or by 0.3 for an early metal's d and 0.7 for a metal's p."}, "notes": ["Our DFT code projects the states on free atoms' orbitals, made orthogonal by Löwdin's method, and our own script averages over energy, so counts and shares are approximate.", "A shell's centre is the mean energy of the middle 80% of its filled states, over all its element's atoms, and its marks are the means around their 10% and 90% points. Its count includes its share of the bonds, so a formally empty shell has one too.", "In our tests against measurement (in arXiv:1505.05245 and arXiv:2007.11150), r²SCAN put the d states of Zn and Cd 1.6 to 3.2 eV too high.", "Energies are from the Fermi level, and states are counted down to −12 eV, or −17 for Cd 4d. A shell may have gaps between its marks, so its centre is a mean and needn't be a level. Weight in a distant band can pull a mark far out, and the centre too.", "Densities of states are of both spins, and are converged to about 5%, except beside narrow peaks and in dips. Those at the Fermi level are averaged over about 0.1 eV, so beside a steep edge they take in its tail.", "The empty d shell of Ca is projected on for the shares, and not for the counts.", "The d shell of Ca is wide enough to take in part of the neighbours' states, so its weight at the Fermi level can be too high.", "These states are calculated without spin–orbit coupling, which would split Au 5d."], "caution": "Some of these results are doubtful; see the notes after them.", "structure": {"cell": {"a": 8.039, "c": 14.533}, "sites": [["Ca", "4c", 0, 0, 0], ["Ca", "16l", 0.1655, 0.6655, 0.1393], ["Au", "8h", 0.3694, 0.8694, 0], ["Cd", "4a", 0, 0, 0.25]], "relaxed_in": "r²SCAN", "starting_structure": "a calculated one from the Materials Cloud three-dimensional crystals database, as copied in the data set Massive Atomic Diversity"}, "values": {"filled_shells": {"Au 5d": {"electrons_per_atom": 9.9, "centre_eV": -4.92, "lower_mark_eV": -5.4, "upper_mark_eV": -4.4}, "Cd 4d": {"electrons_per_atom": 10.0, "centre_eV": -8.89, "lower_mark_eV": -8.9, "upper_mark_eV": -8.9}}, "states_at_the_fermi_level_per_eV_per_atom": 0.66, "mean_states_per_eV_per_atom_in_ranges_from_the_fermi_level": {"−1.5 to 0 eV": 0.49, "−0.3 to 0 eV": 0.61, "0 to 0.3 eV": 0.61, "0 to 1.5 eV": 0.84}, "shares_at_the_fermi_level_percent": {"Ca 3d": 54, "Au 5d": 1, "the rest": 45}, "states_at_the_fermi_level_per_eV_per_atom_of_its_element": {"Ca 3d": 0.57, "Au 5d": 0.034, "Cd 4d": 0.006}}, "ground_state": {"method": "r²SCAN", "program": "our DFT code", "energy_above_hull_meV_per_atom": 0, "magnetic_order": "none"}, "notes_on_the_results": {"notes": ["Within 1.5 eV of the Fermi level the density of states, per eV and atom and averaged over about 0.1 eV, is highest (1.41) at +0.95 eV. It stays above half of that from +0.33 to +1.28 eV. Within 1.5 eV of the Fermi level it is lowest (0.11) at +1.45 eV.", "The rest of the states lies in shells that aren't named, such as most elements' outer s, or in no orbital, as between the atoms. At the Fermi level it is so large that the named shells are a poor description. Most metals' empty p shells aren't projected on, so their neighbours' counts and shares take in part of that weight."]}, "run_times": {"this_property": ["Our DFT code, r²SCAN single point with density of states, 2 runs (16 atoms, 5×5×5 k-mesh, 10×10×10 k-mesh for the density of states): 39 to 42 s each on 16 vCPUs (AMD EPYC).", "Of these, the runs added for the analysis of the shells (methods run: r²SCAN) used 10 vCPU-minutes.", "Of these, the runs added for the analysis of the Fermi level (methods run: r²SCAN) used 11 vCPU-minutes.", "A calculation may also rest on runs that weren't added for it."]}}